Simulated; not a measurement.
{"formula": "LaAuGaAl2", "space_group": "Imm2", "property": "relaxed structure and formation energy", "method": {"name": "r²SCAN", "program": "our DFT code", "known_error": "On alloys and other crystals with few anions or none in our tests, it missed measured formation enthalpies by 0.05 eV per atom and volumes by 1.5% on average. Its competing phases and elements may have used any of our builds. Put on one zero, their energies agreed within 0.13 meV per atom in nine of ten, but about one magnetic run in fifty ended in another state."}, "notes": ["A learned potential took the relaxation's first steps, and DFT finished it. No distortion of lower symmetry was looked for, except any that an order of spins or orbitals brings, so the crystal may be unstable against one.", "The values with spin–orbit coupling rest on a further run, with no atom moved. All the others leave it out. In our tests on six compounds, our DFT code and VASP differed by 0.01 eV per atom on average in the coupling's effect on the formation energy.", "The hull is built from a list of measured and predicted phases of these elements, in the same method. Most of those were relaxed by a learned potential and then loosely by DFT, which in a few left the potential's cell as it was.", "In our tests the cohesive energies of 22 transition metals missed by 0.4 eV per atom on average, and a compound carries its elements' errors in proportion.", "The states at the Fermi level are averaged over about 0.1 eV.", "A label such as Al1 counts that element's sites, in the structure's order.", "The formation energy is relative to double hcp La, fcc Au, α-Ga and fcc Al.", "Our list of phases has no other structure of this formula, so none was compared."], "structure": {"cell": {"a": 4.352, "b": 4.399, "c": 10.818}, "sites": [["La", "2a", 0, 0, 0], ["Au", "2a", 0, 0, 0.3648], ["Ga", "2b", 0, 0.5, 0.236], ["Al", "2a", 0, 0, 0.5951], ["Al", "2b", 0, 0.5, 0.7418]], "relaxed_in": "r²SCAN", "before_relaxation": {"source": "a calculated one from the Alexandria database", "space_group": "Imm2", "cell": {"a": 4.368, "b": 4.414, "c": 10.905}, "sites": [["La", "2a", 0, 0, 0], ["Au", "2a", 0, 0, 0.3657], ["Ga", "2b", 0, 0.5, 0.2357], ["Al", "2a", 0, 0, 0.5948], ["Al", "2b", 0, 0.5, 0.7411]]}}, "values": {"formation_energy_eV_per_atom": -0.708, "energy_above_hull_meV_per_atom": 31, "cohesive_energy_eV_per_atom": 4.18, "band_gap_eV": 0.0, "states_at_fermi_level_per_eV_per_atom": 0.24, "unenhanced_sommerfeld_coefficient_mJ_per_K2_per_mol_of_atoms": 0.57, "density_g_per_cm3": 7.37, "volume_Å3_per_atom": 20.71, "magnetic_order": "none", "formation_energy_with_spin_orbit_eV_per_atom": -0.727, "band_gap_with_spin_orbit_eV": 0.0, "states_at_fermi_level_with_spin_orbit_per_eV_per_atom": 0.24, "dimensions_of_bonding": 3, "is_polar": true, "nearest_neighbours_Å": {"Au–Al": 2.49, "Au–Ga": 2.6, "La–Al": 3.26}, "neighbours": {"La": "8 Al (4 at 3.26, 2 at 3.40 and 2 at 3.56 Å), 4 Ga (2 at 3.37 and 2 at 3.59 Å) and 4 Au at 3.42 Å", "Au": "3 Al (1 at 2.49 and 2 at 2.55 Å), 2 Ga at 2.60 Å and 4 La at 3.42 Å", "Ga": "2 Au at 2.60 Å, 6 Al (2 at 2.66 and 4 at 3.09 Å) and 4 La (2 at 3.37 and 2 at 3.59 Å) [distorted cuboctahedron]", "Al1": "1 Au at 2.49 Å, 2 Ga at 2.66 Å, 2 Al at 2.71 Å and 4 La at 3.26 Å", "Al2": "2 Au at 2.55 Å, 2 Al at 2.71 Å, 4 Ga at 3.09 Å and 4 La (2 at 3.40 and 2 at 3.56 Å) [distorted cuboctahedron]"}, "lowest_mixture_of_other_formulas": [{"formula": "LaAu2GaAl4", "space_group": "P4/nmm", "share_of_atoms": 0.356, "formation_energy_eV_per_atom": -0.668, "structure_is_by_analogy": true}, {"formula": "LaAuAl3", "space_group": "I4mm", "share_of_atoms": 0.222, "formation_energy_eV_per_atom": -0.721, "structure_is_from": "the Materials Project"}, {"formula": "La2Au3GaAl4", "space_group": "P-4m2", "share_of_atoms": 0.222, "formation_energy_eV_per_atom": -0.798, "structure_is_from": "Alexandria"}, {"formula": "LaGa2", "space_group": "P6/mmm", "share_of_atoms": 0.2, "formation_energy_eV_per_atom": -0.819, "structure_is_from": "the Materials Project"}], "energy_above_that_mixture_meV_per_atom": 31}, "notes_on_the_results": {"notes": ["No lower state came from starting with parallel or opposed spins."]}, "run_times": {"relaxation_and_ground_state": ["The learned potential PET-MAD, first guess at the structure, which DFT may not use (5 atoms): 10 s on 4 vCPUs (AMD EPYC).", "Our DFT code, r²SCAN single point, 10 runs: from 6 s (5 atoms, 320 k-points, light settings) to 22 s (10 atoms, 160 k-points, spin-polarised, light settings) on 4 vCPUs (AMD EPYC), summing to 2.0 min.", "Our DFT code, r²SCAN single point, 3 runs (10 atoms, spin-polarised, light settings): from 12 s (216 k-points) to 14 s (240 k-points) on 16 vCPUs (AMD EPYC), summing to 38 s.", "Our DFT code, r²SCAN relaxation (5 atoms, 432 k-points, 6 steps): 16 s on 4 vCPUs (AMD EPYC).", "Our DFT code, r²SCAN relaxation (5 atoms, 864 k-points, 4 steps): 10 s on 16 vCPUs (AMD EPYC).", "Our DFT code, r²SCAN single point with band energies (5 atoms, 480 k-points, bands at 327 k-points): 23 s on 4 vCPUs (AMD EPYC).", "Our DFT code, r²SCAN single point with density of states (5 atoms, 243 k-points, 1,944-point k-mesh for the density of states): 14 s on 4 vCPUs (AMD EPYC).", "Our DFT code, r²SCAN+SOC single point with density of states (5 atoms, 243 k-points, 1,944-point k-mesh for the density of states): 23 s on 16 vCPUs (AMD EPYC).", "Together these used 31 vCPU-minutes."]}}